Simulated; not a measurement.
{"series": "Exchange of X in InX3 with H2O, in the gas", "what_changes": "the ligand X", "about": "These values are gathered from the members' own records, and the series may have further members that aren't given here. A pair of members is compared in the methods that have both. The methods disagree on it if two put it in opposite orders, each by more than any stated margin, and it's otherwise too close to tell if one is within that margin. Signs are counted likewise. A percentage is null where the mean size is within the margin. Agreement between methods doesn't show that they're right.", "quantities": [{"quantity": "the reaction's enthalpy at 298 K, in kJ/mol", "methods_and_checks": ["Single points, in Gaussian bases, on PBE0-D3(BJ) structures, with shared vibrational and spin–orbit terms. CCSD(T) is in a triple-zeta basis, with MP2's correction to quadruple zeta. A member may never have been made. The check that follows covers only the members that are marked as within it. On 30 measured exchange enthalpies (nearly all the mean, per ligand, of replacing all of a centre's halides, methyls or hydrides with HF or water), ωB97M-V is off by a mean of 5 kJ/mol (11%), and passes the marks that were set beforehand."], "members": [{"member": "InCp3 (X = Cp)", "ωB97M-V": 18.7, "PBE0-D3(BJ)": 25.9, "r²SCAN-D4": 19.4, "ωB97M(2)": 21.2, "CCSD(T)": 21.8}, {"member": "InH3 (X = H)", "ωB97M-V": -24.5, "PBE0-D3(BJ)": -20.8, "r²SCAN-D4": -35.4, "ωB97M(2)": -29.9, "CCSD(T)": -29.3}, {"member": "InMe3 (X = Me)", "ωB97M-V": -68.8, "PBE0-D3(BJ)": -66.1, "r²SCAN-D4": -78.8, "ωB97M(2)": -73.2, "CCSD(T)": -69.5}, {"member": "InEt3 (X = Et)", "ωB97M-V": -77.9, "PBE0-D3(BJ)": -74.8, "r²SCAN-D4": -88.4, "ωB97M(2)": -82.1, "CCSD(T)": -77.6}, {"member": "InF3 (X = F)", "ωB97M-V": 20.6, "PBE0-D3(BJ)": 18.5, "r²SCAN-D4": 21.7, "ωB97M(2)": 18.4, "CCSD(T)": 14.4}, {"member": "InCl3 (X = Cl)", "ωB97M-V": 78.8, "PBE0-D3(BJ)": 82.1, "r²SCAN-D4": 76.3, "ωB97M(2)": 75.7, "CCSD(T)": 76.5}, {"member": "InBr3 (X = Br)", "ωB97M-V": 97.9, "PBE0-D3(BJ)": 103.8, "r²SCAN-D4": 95.6, "ωB97M(2)": 97.8, "CCSD(T)": 97.8}, {"member": "InI3 (X = I)", "ωB97M-V": 109.6, "PBE0-D3(BJ)": 118.3, "r²SCAN-D4": 107.1, "ωB97M(2)": 111.6, "CCSD(T)": 112.1}, {"member": "In(NMe2)3 (X = NMe2, dimethylamido)", "ωB97M-V": -27.4, "PBE0-D3(BJ)": -25.6, "r²SCAN-D4": -30.3, "ωB97M(2)": -27.9, "CCSD(T)": -23.6}, {"member": "In(NEtMe)3 (X = NEtMe, ethylmethylamido)", "ωB97M-V": -24.2, "PBE0-D3(BJ)": -23.1, "r²SCAN-D4": -28.6, "ωB97M(2)": -25.0, "CCSD(T)": -20.8}, {"member": "In(NEt2)3 (X = NEt2, diethylamido)", "ωB97M-V": -24.1, "PBE0-D3(BJ)": -23.2, "r²SCAN-D4": -30.4, "ωB97M(2)": -25.8, "CCSD(T)": -20.8}, {"member": "In(OMe)3 (X = OMe, methoxo)", "ωB97M-V": -5.8, "PBE0-D3(BJ)": -5.0, "r²SCAN-D4": -4.5, "ωB97M(2)": -4.9, "CCSD(T)": -3.4}, {"member": "In(OEt)3 (X = OEt, ethoxo)", "ωB97M-V": 0.9, "PBE0-D3(BJ)": 1.6, "r²SCAN-D4": 2.4, "ωB97M(2)": 2.0, "CCSD(T)": 4.0}, {"member": "In(OiPr)3 (X = OiPr, isopropoxo)", "ωB97M-V": 6.9, "PBE0-D3(BJ)": 6.6, "r²SCAN-D4": 7.6, "ωB97M(2)": 8.1, "CCSD(T)": 10.1}, {"member": "In(OtBu)3 (X = OtBu, tert-butoxo)", "ωB97M-V": 8.4, "PBE0-D3(BJ)": 7.5, "r²SCAN-D4": 8.3, "ωB97M(2)": 10.1, "CCSD(T)": 12.3}, {"member": "In(acac)3 (X = acac, acetylacetonato)", "ωB97M-V": 83.7, "PBE0-D3(BJ)": 74.8, "r²SCAN-D4": 81.4, "ωB97M(2)": 84.5}, {"member": "In(hfac)3 (X = hfac, hexafluoroacetylacetonato)", "ωB97M-V": 101.1, "PBE0-D3(BJ)": 93.9, "r²SCAN-D4": 101.6, "ωB97M(2)": 102.3}, {"member": "In(Me-amd)3 (X = Me-amd, N,N'-dimethylacetamidinato)", "ωB97M-V": 33.8, "PBE0-D3(BJ)": 34.5, "r²SCAN-D4": 34.9, "ωB97M(2)": 35.5}, {"member": "In(iPr-fmd)3 (X = iPr-fmd, N,N'-diisopropylformamidinato)", "ωB97M-V": 57.0, "PBE0-D3(BJ)": 52.6, "r²SCAN-D4": 48.8, "ωB97M(2)": 55.4}, {"member": "In(iPr-amd)3 (X = iPr-amd, N,N'-diisopropylacetamidinato)", "ωB97M-V": 52.5, "PBE0-D3(BJ)": 45.1, "r²SCAN-D4": 41.8, "ωB97M(2)": 49.1}, {"member": "In(dmap)3 (X = dmap, 1-dimethylamino-2-propoxo)", "ωB97M-V": 20.3, "PBE0-D3(BJ)": 14.5, "r²SCAN-D4": 17.0, "ωB97M(2)": 17.9}], "agreement": {"margin": 4.0, "all methods": {"on_each_member's_sign": {"agree": 19, "disagree": 0, "too_close_to_tell": 2}, "on_each_pair's_order": {"agree": 197, "disagree": 3, "too_close_to_tell": 10}}, "PBE0-D3(BJ) against ωB97M-V": {"on_each_member's_sign": {"agree": 20, "disagree": 0, "too_close_to_tell": 1}, "on_each_pair's_order": {"agree": 198, "disagree": 1, "too_close_to_tell": 11}, "mean_difference": 0.171, "mean_absolute_difference_as_percent_of_the_mean_size": 8.2, "mean_absolute_difference_in_changes_between_members_as_percent_of_their_mean_size": 8.7}, "r²SCAN-D4 against ωB97M-V": {"on_each_member's_sign": {"agree": 20, "disagree": 0, "too_close_to_tell": 1}, "on_each_pair's_order": {"agree": 199, "disagree": 0, "too_close_to_tell": 11}, "mean_difference": -3.33, "mean_absolute_difference_as_percent_of_the_mean_size": 8.9, "mean_absolute_difference_in_changes_between_members_as_percent_of_their_mean_size": 8.0}, "ωB97M(2) against ωB97M-V": {"on_each_member's_sign": {"agree": 20, "disagree": 0, "too_close_to_tell": 1}, "on_each_pair's_order": {"agree": 199, "disagree": 0, "too_close_to_tell": 11}, "mean_difference": -0.795, "mean_absolute_difference_as_percent_of_the_mean_size": 4.5, "mean_absolute_difference_in_changes_between_members_as_percent_of_their_mean_size": 4.4}, "CCSD(T) against ωB97M-V": {"on_each_member's_sign": {"agree": 13, "disagree": 0, "too_close_to_tell": 2}, "on_each_pair's_order": {"agree": 96, "disagree": 0, "too_close_to_tell": 9}, "mean_difference": 0.993, "mean_absolute_difference_as_percent_of_the_mean_size": 7.2, "mean_absolute_difference_in_changes_between_members_as_percent_of_their_mean_size": 5.7}}}, {"quantity": "the saddle point's enthalpy over the separate reactants at 298 K, in kJ/mol", "methods_and_checks": ["Single points, in Gaussian bases, on PBE0-D3(BJ) structures, with shared vibrational and spin–orbit terms. CCSD(T) is in a triple-zeta basis, with MP2's correction to quadruple zeta. A member may never have been made. The check that follows covers only the members that are marked as within it. A check on 9 measured activation energies (of β-hydride elimination from alkyls of B, Al and Ga, and of the decay of SiH4, Si2H6 and GeH4) missed its marks, as only 5 gave a saddle in PBE0. With ωB97M-V added for such saddles, 9 of the same cases give one, and ωB97M-V is off by a mean of 10 kJ/mol (6.3%), and most on Si2H6, whose saddle lies under its products. Its changes between like molecules are 83% off, and too few are clear for a verdict. Any complex of the two reactants isn't calculated here. Where a Lewis acid meets a base such as NH3 or H2O, the barrier from their complex can be higher by 100 kJ/mol or more."], "members": [{"member": "InCp3 (X = Cp)", "note": "In enthalpy the saddle lies below the separate products, so parting those takes more than this barrier.", "ωB97M-V": 15.2, "PBE0-D3(BJ)": 11.5, "r²SCAN-D4": -0.8, "ωB97M(2)": 18.5, "CCSD(T)": 21.2}, {"member": "InH3 (X = H)", "ωB97M-V": 50.3, "PBE0-D3(BJ)": 42.2, "r²SCAN-D4": 27.1, "ωB97M(2)": 48.8, "CCSD(T)": 51.7}, {"member": "InMe3 (X = Me)", "ωB97M-V": 40.1, "PBE0-D3(BJ)": 32.6, "r²SCAN-D4": 18.1, "ωB97M(2)": 41.0, "CCSD(T)": 43.9}, {"member": "InEt3 (X = Et)", "ωB97M-V": 33.5, "PBE0-D3(BJ)": 26.6, "r²SCAN-D4": 12.2, "ωB97M(2)": 34.6, "CCSD(T)": 37.0}, {"member": "InI3 (X = I)", "note": "PBE0-D3(BJ) gave no saddle here that could be followed down to both sides, so for this barrier the structures and vibrations of the saddle and the reactants are ωB97M-V's. In enthalpy the saddle lies below the separate products, so parting those takes more than this barrier.", "ωB97M-V": 79.6, "PBE0-D3(BJ)": 83.1, "r²SCAN-D4": 71.8, "ωB97M(2)": 81.5, "CCSD(T)": 81.9}, {"member": "In(NMe2)3 (X = NMe2, dimethylamido)", "note": "The saddle lies below the separate reactants, which first bind to each other. In enthalpy the saddle lies below the separate products, so parting those takes more than this barrier.", "ωB97M-V": -45.4, "PBE0-D3(BJ)": -49.7, "r²SCAN-D4": -57.3, "ωB97M(2)": -44.1, "CCSD(T)": -43.2}, {"member": "In(NEtMe)3 (X = NEtMe, ethylmethylamido)", "note": "The saddle lies below the separate reactants, which first bind to each other. In enthalpy the saddle lies below the separate products, so parting those takes more than this barrier.", "ωB97M-V": -50.6, "PBE0-D3(BJ)": -54.6, "r²SCAN-D4": -62.6, "ωB97M(2)": -49.1, "CCSD(T)": -48.7}, {"member": "In(NEt2)3 (X = NEt2, diethylamido)", "note": "The saddle lies below the separate reactants, which first bind to each other. In enthalpy the saddle lies below the separate products, so parting those takes more than this barrier.", "ωB97M-V": -53.2, "PBE0-D3(BJ)": -55.0, "r²SCAN-D4": -63.7, "ωB97M(2)": -50.5}, {"member": "In(OMe)3 (X = OMe, methoxo)", "note": "The saddle lies below the separate reactants, which first bind to each other. In enthalpy the saddle lies below the separate products, so parting those takes more than this barrier.", "ωB97M-V": -55.8, "PBE0-D3(BJ)": -58.6, "r²SCAN-D4": -65.8, "ωB97M(2)": -53.5, "CCSD(T)": -52.8}, {"member": "In(OEt)3 (X = OEt, ethoxo)", "note": "The saddle lies below the separate reactants, which first bind to each other. In enthalpy the saddle lies below the separate products, so parting those takes more than this barrier.", "ωB97M-V": -54.5, "PBE0-D3(BJ)": -56.8, "r²SCAN-D4": -62.8, "ωB97M(2)": -51.0, "CCSD(T)": -50.7}, {"member": "In(OiPr)3 (X = OiPr, isopropoxo)", "note": "The saddle lies below the separate reactants, which first bind to each other. In enthalpy the saddle lies below the separate products, so parting those takes more than this barrier.", "ωB97M-V": -52.1, "PBE0-D3(BJ)": -54.0, "r²SCAN-D4": -60.0, "ωB97M(2)": -48.0, "CCSD(T)": -47.6}, {"member": "In(OtBu)3 (X = OtBu, tert-butoxo)", "note": "The saddle lies below the separate reactants, which first bind to each other. In enthalpy the saddle lies below the separate products, so parting those takes more than this barrier.", "ωB97M-V": -53.4, "PBE0-D3(BJ)": -55.3, "r²SCAN-D4": -61.2, "ωB97M(2)": -48.8}, {"member": "In(iPr-fmd)3 (X = iPr-fmd, N,N'-diisopropylformamidinato)", "note": "PBE0-D3(BJ) gave no saddle here that could be followed down to both sides, so for this barrier the structures and vibrations of the saddle and the reactants are ωB97M-V's. The saddle lies below the separate reactants, which first bind to each other. In enthalpy the saddle lies below the separate products, so parting those takes more than this barrier.", "ωB97M-V": -35.3, "PBE0-D3(BJ)": -38.7, "r²SCAN-D4": -47.4, "ωB97M(2)": -31.5}, {"member": "In(iPr-amd)3 (X = iPr-amd, N,N'-diisopropylacetamidinato)", "note": "In enthalpy the saddle lies below the separate products, so parting those takes more than this barrier.", "ωB97M-V": 3.8, "PBE0-D3(BJ)": 1.4, "r²SCAN-D4": -7.7, "ωB97M(2)": 6.7}, {"member": "In(dmap)3 (X = dmap, 1-dimethylamino-2-propoxo)", "note": "The saddle lies below the separate reactants, which first bind to each other. In enthalpy the saddle lies below the separate products, so parting those takes more than this barrier.", "ωB97M-V": -18.2, "PBE0-D3(BJ)": -16.9, "r²SCAN-D4": -29.3, "ωB97M(2)": -13.8}], "agreement": {"margin": 4.0, "all methods": {"on_each_member's_sign": {"agree": 13, "disagree": 1, "too_close_to_tell": 1}, "on_each_pair's_order": {"agree": 88, "disagree": 0, "too_close_to_tell": 17}}, "PBE0-D3(BJ) against ωB97M-V": {"on_each_member's_sign": {"agree": 14, "disagree": 0, "too_close_to_tell": 1}, "on_each_pair's_order": {"agree": 90, "disagree": 0, "too_close_to_tell": 15}, "mean_difference": -3.08, "mean_absolute_difference_as_percent_of_the_mean_size": 8.7, "mean_absolute_difference_in_changes_between_members_as_percent_of_their_mean_size": 6.6}, "r²SCAN-D4 against ωB97M-V": {"on_each_member's_sign": {"agree": 13, "disagree": 0, "too_close_to_tell": 2}, "on_each_pair's_order": {"agree": 88, "disagree": 0, "too_close_to_tell": 17}, "mean_difference": -12.9, "mean_absolute_difference_as_percent_of_the_mean_size": 30.2, "mean_absolute_difference_in_changes_between_members_as_percent_of_their_mean_size": 11.0}, "ωB97M(2) against ωB97M-V": {"on_each_member's_sign": {"agree": 14, "disagree": 0, "too_close_to_tell": 1}, "on_each_pair's_order": {"agree": 90, "disagree": 0, "too_close_to_tell": 15}, "mean_difference": 2.45, "mean_absolute_difference_as_percent_of_the_mean_size": 6.2, "mean_absolute_difference_in_changes_between_members_as_percent_of_their_mean_size": 3.6}, "CCSD(T) against ωB97M-V": {"on_each_member's_sign": {"agree": 10, "disagree": 0}, "on_each_pair's_order": {"agree": 40, "disagree": 0, "too_close_to_tell": 5}, "mean_difference": 3.24, "mean_absolute_difference_as_percent_of_the_mean_size": 6.8, "mean_absolute_difference_in_changes_between_members_as_percent_of_their_mean_size": 2.7}}}]}